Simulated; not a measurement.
{"formula": "SrIr2Ge2", "space_group": "I4/mmm", "property": "phonon spectrum", "method": {"name": "harmonic phonons by finite displacements in r²SCAN", "program": "The DFT code for the forces and phonopy 4.13 for the interpolation, with our own scripts for the force constants and sums", "known_error": "In our tests on crystals that r²SCAN makes metals without moments, the entropy at 298 K was typically 2% from the measured one and at worst 13% too low (13 crystals), the highest optical frequency at Γ, without any longitudinal shift, typically 4% and at worst 14% (14), and the zone's boundary wasn't tested."}, "notes": ["The force constants are from frozen waves at 10 distinct wavevectors, on a superlattice that is at least 11 Å across.", "The electrons are smeared by 0.15 eV, which weakens any anomaly that comes from the Fermi surface.", "The sums over the modes are given whether or not the crystal survives to each temperature, and leave out anharmonicity, thermal expansion and the electrons' part.", "The k-points can move a metal's low modes far: in our tests a denser mesh raised one by half in one metal, and made a large imaginary one real in another.", "An instability that the Fermi surface causes between the calculated wavevectors could be missed, as could a weak one to a uniform strain.", "The Debye temperature is that of a Debye spectrum with the same mean frequency, and can lie far from the usual one, which rests on the sound waves.", "The dispersion's lines are in the reciprocal axes of the conventional cell, and run from Γ up to the wave that doubles the primitive cell. A point with * is interpolated, which is least sure for the lowest branches, and can make a real mode imaginary.", "Wavevectors q are in the reciprocal axes of the conventional cell.", "The values leave out spin–orbit coupling."], "values": {"has_imaginary_modes": false, "highest_frequency_cm-1": 247, "optical_frequencies_at_gamma_cm-1": [117, 121, 121, 123, 123, 135, 218, 232, 232, 244, 244, 245], "frequencies_at_zone_boundary_cm-1": {"q = (0, 0, 1)": [59, 59, 67, 102, 102, 120, 123, 123, 133, 226, 226, 229, 242, 244, 244], "q = (1/2, 0, 1/2)": [72, 77, 90, 96, 118, 121, 124, 131, 143, 214, 227, 231, 233, 234, 242], "q = (1/2, 1/2, 0)": [80, 92, 96, 112, 121, 123, 129, 130, 130, 227, 227, 228, 240, 240, 245]}, "dispersion_cm-1": {"(ζ, 0, 0)": {"ζ = 0": [0, 0, 0, 117, 121, 121, 123, 123, 135, 218, 232, 232, 244, 244, 245], "ζ = 1/4*": [49, 50, 79, 113, 117, 122, 124, 125, 134, 215, 226, 232, 240, 240, 244], "ζ = 1/2": [70, 86, 88, 98, 119, 121, 124, 131, 144, 216, 224, 233, 235, 236, 238], "ζ = 3/4*": [54, 73, 82, 106, 115, 117, 125, 127, 131, 217, 230, 231, 235, 239, 245], "ζ = 1": [59, 59, 67, 102, 102, 120, 123, 123, 133, 226, 226, 229, 242, 244, 244]}, "(ζ, ζ, 0)": {"ζ = 0": [0, 0, 0, 117, 121, 121, 123, 123, 135, 218, 232, 232, 244, 244, 245], "ζ = 1/8*": [35, 37, 59, 114, 119, 122, 123, 127, 132, 216, 228, 232, 242, 243, 244], "ζ = 1/4": [63, 68, 94, 109, 114, 124, 126, 127, 133, 215, 228, 232, 238, 240, 242], "ζ = 3/8*": [79, 80, 101, 106, 115, 125, 129, 131, 133, 220, 229, 236, 236, 239, 242], "ζ = 1/2": [80, 92, 96, 112, 121, 123, 129, 130, 130, 227, 227, 228, 240, 240, 245]}, "(0, 0, ζ)": {"ζ = 0": [0, 0, 0, 117, 121, 121, 123, 123, 135, 218, 232, 232, 244, 244, 245], "ζ = 1/4*": [20, 20, 25, 117, 118, 118, 125, 125, 135, 219, 231, 231, 244, 244, 244], "ζ = 1/2": [38, 38, 47, 112, 112, 118, 125, 125, 135, 222, 229, 229, 242, 244, 244], "ζ = 3/4*": [52, 52, 61, 106, 106, 119, 124, 124, 134, 227, 227, 227, 241, 244, 244], "ζ = 1": [59, 59, 67, 102, 102, 120, 123, 123, 133, 226, 226, 229, 242, 244, 244]}}, "density_of_states": {"bin_width_cm-1": 20, "percent_of_modes": [0, 1, 3, 7, 10, 14, 24, 1, 0, 0, 5, 25, 10]}, "mean_frequency_cm-1": 157, "mean_frequency_by_element_cm-1": {"Sr": 124, "Ir": 126, "Ge": 203}, "debye_temperature_of_the_mean_frequency_K": 301, "widest_gap_cm-1": 69, "branch_groups": [{"branches": 9, "range_cm-1": [0, 145], "kinetic_energy_percent": {"Ir": 54, "Sr": 32, "Ge": 14}}, {"branches": 6, "range_cm-1": [214, 247], "kinetic_energy_percent": {"Ge": 79, "Ir": 20}}], "zero_point_energy_meV_per_atom": 29.1, "vibrational_free_energy_meV_per_atom": {"50 K": 29, "100 K": 24, "200 K": 4, "298 K": -27, "600 K": -166, "1000 K": -410}, "vibrational_entropy_J_per_K_mol_atoms": {"50 K": 3.8, "100 K": 12.3, "200 K": 25.9, "298 K": 35.1, "600 K": 52.0, "1000 K": 64.7}, "isochoric_heat_capacity_J_per_K_mol_atoms": {"50 K": 7.9, "100 K": 16.5, "200 K": 22.2, "298 K": 23.6, "600 K": 24.6, "1000 K": 24.8}, "isochoric_specific_heat_at_298_K_J_per_g_K": 0.191, "mean_on_site_force_constant_N_per_m": {"Sr": 83, "Ir": 218, "Ge": 192}, "rms_displacement_along_one_axis_at_298_K_Å": {"Sr": 0.082, "Ir": 0.067, "Ge": 0.072}, "rms_displacement_along_one_axis_at_0_K_Å": {"Sr": 0.04, "Ir": 0.029, "Ge": 0.037}, "rms_displacement_by_axis_at_298_K_Å": {"Sr": {"c": 0.082, "perpendicular to c": 0.082}, "Ir": {"c": 0.078, "perpendicular to c": 0.061}, "Ge": {"c": 0.08, "perpendicular to c": 0.068}}}, "structure": {"cell": {"a": 4.2, "c": 10.794}, "sites": [["Sr", "2a", 0, 0, 0], ["Ir", "4d", 0, 0.5, 0.25], ["Ge", "4e", 0, 0, 0.3687]], "relaxed_in": "r²SCAN", "starting_structure": "a calculated one from the Materials Project"}, "ground_state": {"method": "r²SCAN", "program": "dft", "energy_above_hull_meV_per_atom": 0, "magnetic_order": "none"}, "notes_on_the_results": {"notes": ["The zone's boundary is listed only where a wave doubles the cell. The softest mode there has 79% of its kinetic energy on Ir and 21% on Ge, and moves the atoms mostly perpendicular to c. Ir moves furthest."]}, "run_times": {"this_property": ["r²SCAN single point (5 atoms, 1,152 k-points): 13 s on 4 vCPUs (AMD EPYC).", "r²SCAN single point, 35 runs: from 16 s (5 atoms, 1,152 k-points) to 1.8 min (20 atoms, 288 k-points) on 16 vCPUs, summing to 32 min.", "phonopy, phonon spectrum and thermal properties from given force constants (5 atoms): 2 s on 4 vCPUs (Intel Xeon).", "phonopy, phonon density of states from given force constants (5 atoms): 1 s on 4 vCPUs (Intel Xeon).", "phonopy, phonon dispersion from given force constants (5 atoms): 1 s on 4 vCPUs (Intel Xeon).", "Together these used 8.7 vCPU-hours."]}}